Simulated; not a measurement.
{"formula": "CsK2BS3", "space_group": "Pmmn", "property": "electric field gradients and quadrupole couplings", "method": {"name": "r²SCAN+rVV10", "program": "dft", "known_error": "In our tests on 74 crystals, 83 quadrupole couplings of various elements lay typically 10% from the measured ones, and within 25% four times in five, though small ones can be far off."}, "notes": ["The gradients are for atoms at rest. Vzz is the tensor's principal value of largest size. A coupling is the size of eQVzz/h, for the isotope's tabulated quadrupole moment Q (Stone, IAEA, INDC(NDS)-0833, 2021). A site's number counts its element's sites in the structure's order.", "The remaining notes are on the crystal's structure and ground state.", "The gap in r²SCAN+rVV10 is typically 20 to 30% too narrow, by our tests."], "caution": "Some of these results are doubtful; see the notes after them.", "values": {"sites": {"Cs": {"Vzz_1e21_V_per_m2": -9.69, "asymmetry": 0.24, "isotope": "133Cs", "quadrupole_coupling_size_MHz": 0.803, "highest_NQR_line_MHz": 0.171}, "K": {"Vzz_1e21_V_per_m2": 1.98, "asymmetry": 0.3, "isotope": "39K", "quadrupole_coupling_size_MHz": 2.88, "highest_NQR_line_MHz": 1.46}, "B": {"Vzz_1e21_V_per_m2": 2.38, "asymmetry": 0.08, "Vzz_axis": "along b", "isotope": "11B", "quadrupole_coupling_size_MHz": 2.34, "highest_NQR_line_MHz": 1.17}, "S1": {"Vzz_1e21_V_per_m2": -8.86, "asymmetry": 0.97, "isotope": "33S", "quadrupole_coupling_size_MHz": 14.9, "highest_NQR_line_MHz": 8.52}, "S2": {"Vzz_1e21_V_per_m2": 9.17, "asymmetry": 0.94, "isotope": "33S", "quadrupole_coupling_size_MHz": 15.4, "highest_NQR_line_MHz": 8.76}}}, "structure": {"origin_choice": 2, "cell": {"a": 7.397, "b": 7.825, "c": 7.376}, "sites": [["Cs", "2a", 0.25, 0.25, 0.0694], ["K", "4e", 0.25, 0.5273, 0.6141], ["B", "2b", 0.25, 0.75, 0.2014], ["S", "2b", 0.25, 0.75, 0.9552], ["S", "4f", 0.536, 0.25, 0.6723]], "relaxed_in": "r²SCAN+rVV10", "starting_structure": "a calculated one, made by putting other elements into a structure from the Materials Project or the Crystallography Open Database and relaxing it with the learned potential PET-OMat"}, "ground_state": {"method": "r²SCAN+rVV10", "program": "dft", "energy_above_hull_meV_per_atom": 43, "magnetic_order": "none"}, "notes_on_the_results": {"notes": ["By Löwdin's projections, B's p orbital along the axis of Vzz holds 0.64 electrons, and the two across it 0.83 each on average. These counts move charge from anions to cations, so they compare only between sites with like neighbours, and to about 0.03 electron. In our tests an imbalance of under 0.2 electron followed the gradient poorly.", "Where the asymmetry is near 1, Vzz's sign and axis say little."]}, "run_times": {"this_property": ["r²SCAN+rVV10 single point with electric field gradients (14 atoms, 96 k-points): 31 s on 4 vCPUs (Intel Xeon).", "r²SCAN+rVV10 single point (14 atoms, 96 k-points): 35 s on 4 vCPUs (Intel Xeon).", "Together these used 4.4 vCPU-minutes."]}}